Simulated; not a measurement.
{"formula": "Mg2ZnS3", "space_group": "Cc", "property": "Seebeck coefficient against doping and temperature", "of": {"carriers": "holes"}, "method": {"name": "Boltzmann equation at a constant relaxation time, on HSE06's bands with spin–orbit coupling, as our own script fitted them to its levels and r²SCAN's", "program": "The DFT code and BoltzTraP2 26.3.1"}, "notes": ["BoltzTraP2 interpolated the bands from 266 k-points that symmetry leaves distinct, and misses further points near the edges by about 1 meV.", "Each mass is that of one parabolic band with as many holes and the same conductivity or Seebeck coefficient.", "The values without an axis are for grains of all orientations side by side. In so low a symmetry the axes are the conductivity's principal ones, which are found anew at each doping and temperature.", "While one sign of carrier conducts, the coefficient depends on how the relaxation time changes with energy, and not on its length. The second set of values has scattering in proportion to the density of states, which in doped crystals missed measurements by more, nearly always falling short, and sometimes had the wrong sign.", "Doping only moves the Fermi level in the static crystal's bands, which is crude at 10²¹ per cm³. Phonon drag and polarons are left out, and whether the crystal can be so doped or so heated isn't calculated.", "The remaining notes are on the crystal's structure and ground state.", "The gap in r²SCAN is typically 20 to 30% too narrow, by our tests."], "caution": "Some of these results are doubtful; see the notes after them.", "structure": {"cell": {"a": 6.821, "b": 11.833, "c": 6.811, "beta": 109.32}, "sites": [["Mg", "4a", 0, 0.0836, 0], ["Mg", "4a", 0.001, 0.2529, 0.5003], ["Zn", "4a", 0.0017, 0.4187, 0.0016], ["S", "4a", 0.3662, 0.4156, 0.1202], ["S", "4a", 0.3795, 0.2439, 0.6211], ["S", "4a", 0.3816, 0.0777, 0.1346]], "relaxed_in": "r²SCAN", "starting_structure": "a calculated one from the Alexandria database"}, "values": {"net_doping_per_cm3": [1e+18, 1e+19, 1e+20, 1e+21], "seebeck_coefficient_microvolt_per_K": {"300 K": [639, 441, 254, 104], "600 K": [743, 544, 348, 164], "900 K": [789, 591, 393, 200]}, "seebeck_coefficient_with_scattering_by_density_of_states_microvolt_per_K": {"300 K": [544, 349, 174, 67], "600 K": [670, 472, 280, 118], "900 K": [731, 532, 336, 154]}, "seebeck_coefficient_by_axis_microvolt_per_K": {"best conducting": {"300 K": [626, 429, 243, 100], "600 K": [734, 536, 341, 160], "900 K": [784, 586, 388, 197]}, "second": {"300 K": [644, 447, 258, 103], "600 K": [743, 545, 348, 169], "900 K": [795, 597, 398, 202]}, "third": {"300 K": [652, 454, 264, 109], "600 K": [752, 554, 357, 162], "900 K": [789, 590, 393, 199]}}, "conductivity_over_relaxation_time_1e18_per_ohm_m_s": {"300 K": [0.02, 0.2, 2.0, 20], "600 K": [0.02, 0.2, 2.0, 19], "900 K": [0.018, 0.18, 1.8, 18]}, "conductivity_over_relaxation_time_by_axis_1e18_per_ohm_m_s": {"best conducting": {"300 K": [0.025, 0.25, 2.5, 23], "600 K": [0.023, 0.23, 2.3, 22], "900 K": [0.021, 0.21, 2.1, 20]}, "second": {"300 K": [0.018, 0.18, 1.8, 19], "600 K": [0.018, 0.18, 1.8, 18], "900 K": [0.017, 0.17, 1.7, 17]}, "third": {"300 K": [0.017, 0.17, 1.7, 19], "600 K": [0.018, 0.18, 1.8, 18], "900 K": [0.017, 0.17, 1.7, 16]}}, "fermi_level_below_the_valence_band_top_eV": {"300 K": [-0.11, -0.05, 0.01, 0.12], "600 K": [-0.3, -0.18, -0.06, 0.09], "900 K": [-0.51, -0.33, -0.15, 0.06]}, "conductivity_mass_in_electron_masses": {"300 K": [1.4, 1.4, 1.4, 1.4], "600 K": [1.4, 1.4, 1.4, 1.5], "900 K": [1.5, 1.5, 1.5, 1.6]}, "seebeck_mass_in_electron_masses": {"300 K": [3.1, 3.1, 3.2, 3.8], "600 K": [3.4, 3.4, 3.5, 3.5], "900 K": [3.3, 3.3, 3.3, 3.2]}, "highest_power_factor_over_relaxation_time_1e10_W_per_m_K2_s": {"300 K": 22, "600 K": 52, "900 K": 71}, "doping_at_that_power_factor_per_cm3": {"300 K": 9e+20, "600 K": 1e+21, "900 K": 1e+21}, "seebeck_coefficient_at_that_power_factor_microvolt_per_K": {"300 K": 108, "600 K": 164, "900 K": 200}, "gap_of_these_bands_eV": 4.08}, "ground_state": {"method": "r²SCAN", "program": "dft", "energy_above_hull_meV_per_atom": 31, "magnetic_order": "none"}, "notes_on_the_results": {"notes": ["The bands are r²SCAN's, corrected by a fit to HSE06's own levels at 39 k-points. Near the edges the fit misses a point that is left out of it by about 1 meV, on average.", "The bands have a gap of 4.08 eV, against a gap of 3.58 eV in r²SCAN with spin–orbit coupling.", "Within 0.3 eV of their top, the valence bands have maxima at Γ (one valley, shared by 2 bands) and at Γ (one valley, 0.09 eV lower).", "The highest power factor is sought among the dopings of 10¹⁷ to 10²¹ per cm³ that give the coefficient the carriers' own sign, and leave the Fermi level within 0.5 eV of the gap. At 600 and 900 K it is still rising at one of those limits."], "on_the_method": {"known_error": "In our only tests with gaps over 1 eV in r²SCAN, on three oxides and TiCoSb, whose gaps reach 2.2 eV, it fell short of all 14 measured coefficients, typically by a third."}}, "run_times": {"this_property": ["r²SCAN+SOC single point with band energies, 5 runs (12 atoms, 36 k-points): from 15 s (bands at 9 k-points) to 50 s (bands at 98 k-points) on 16 vCPUs (AMD EPYC), summing to 2.8 min.", "Gaussian-process model of a hybrid's correction to the bands, 3 runs: 2 to 3 s each on 4 vCPUs (Intel Xeon), summing to 7 s.", "HSE06+SOC single point with band energies, 2 runs (12 atoms, 20 k-points, light settings): 3.8 min (bands at 12 k-points) and 4.5 min (bands at 18 k-points) on 16 vCPUs (AMD EPYC).", "BoltzTraP2, band interpolation and Boltzmann transport (12 atoms, 20 bands, 266 irreducible k-points): 7 s on 4 vCPUs (Intel Xeon).", "BoltzTraP2, band interpolation and search for valleys (12 atoms, 20 bands, 266 irreducible k-points): 4 s on 4 vCPUs (Intel Xeon).", "Together these used 3.0 vCPU-hours."]}}